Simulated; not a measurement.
{"series": "ZrCp2Cl* → ZrCp2* + Cl* (Cp is cyclopentadienyl, C5H5), on the clean faces of conductors", "what_changes": "the face", "about": "These values are gathered from the members' own records, and the series may have further members that aren't given here. A pair of members is compared in the methods that have both. The methods disagree on it if two put it in opposite orders, each by more than any stated margin, and it's otherwise too close to tell if one is within that margin. Signs are counted likewise. A percentage is null where the mean size is within the margin. Agreement between methods doesn't show that they're right.", "quantities": [{"quantity": "the reaction's energy, in eV", "methods_and_checks": ["Plane-wave PAW DFT. rev-vdW-DF2 made the structures and vibrations, from starts that learned potentials proposed, and r²SCAN+rVV10, optB88-vdW and RPBE are single points on those structures. optB88-vdW is close kin to rev-vdW-DF2, so their agreement shows little, and RPBE has no dispersion, so it binds large fragments too weakly. A star marks what is adsorbed. Each fragment is alone in its cell on a clean face, where a film that grows is crowded and rough. Energies are electronic, with no zero-point energy unless they say so. Against 9 binding energies of H, O and small molecules on Ru, Rh and Ir, derived from measurements, the mean absolute error was 0.33 eV (29% of the mean size) in rev-vdW-DF2, 0.49 (43%) in r²SCAN+rVV10, 0.33 (29%) in optB88-vdW and 0.29 (25%) in RPBE. In rev-vdW-DF2, all of them were too strong. RPBE's error is mostly that of NH₃ and two alkanes, which it binds too weakly or not at all. In rev-vdW-DF2, 7 differences between them of over 0.2 eV (0.61 on average) were 25% off, and 100% had the right sign. So rev-vdW-DF2 missed our pass mark (0.2 eV and 25%, with differences under 50% off and 85% right in sign). Trends between faces are barely tested. No measured case had a halogen, a precursor or a large ligand, or was on Mo or a compound. In all 26 whole reactions that were checked against tabulated enthalpies (of metal halides, carbonyls and RuO₄), all four methods put the way from the gaseous precursor to the film too far uphill, by a mean 1.6 to 1.9 eV a molecule (47% to 57% of the mean size). Their spread doesn't show this error, and how it's shared among the steps is unknown."], "members": [{"member": "D0₂₃-ZrAl₃(110)", "rev-vdW-DF2": 0.09, "r²SCAN+rVV10": 0.05, "optB88-vdW": 0.22, "RPBE": 0.33}, {"member": "ZrSi₂(021)", "rev-vdW-DF2": -0.44, "r²SCAN+rVV10": -0.53, "optB88-vdW": -0.32, "RPBE": -0.3}], "agreement": {"margin": 0.05, "all methods but RPBE": {"on_each_member's_sign": {"agree": 1, "disagree": 0, "too_close_to_tell": 1}, "on_each_pair's_order": {"agree": 1, "disagree": 0}}, "all methods": {"on_each_member's_sign": {"agree": 1, "disagree": 0, "too_close_to_tell": 1}, "on_each_pair's_order": {"agree": 1, "disagree": 0}}, "r²SCAN+rVV10 against rev-vdW-DF2": {"on_each_member's_sign": {"agree": 1, "disagree": 0, "too_close_to_tell": 1}, "on_each_pair's_order": {"agree": 1, "disagree": 0}, "mean_difference": -0.065, "mean_absolute_difference_as_percent_of_the_mean_size": 24.5, "mean_absolute_difference_in_changes_between_members_as_percent_of_their_mean_size": 9.4}, "optB88-vdW against rev-vdW-DF2": {"on_each_member's_sign": {"agree": 2, "disagree": 0}, "on_each_pair's_order": {"agree": 1, "disagree": 0}, "mean_difference": 0.125, "mean_absolute_difference_as_percent_of_the_mean_size": 47.2, "mean_absolute_difference_in_changes_between_members_as_percent_of_their_mean_size": 1.9}, "RPBE against rev-vdW-DF2": {"on_each_member's_sign": {"agree": 2, "disagree": 0}, "on_each_pair's_order": {"agree": 1, "disagree": 0}, "mean_difference": 0.19, "mean_absolute_difference_as_percent_of_the_mean_size": 71.7, "mean_absolute_difference_in_changes_between_members_as_percent_of_their_mean_size": 18.9}}}, {"quantity": "the barrier, as the rise from the reactants to the highest of them, the top and the products, in eV", "methods_and_checks": ["Plane-wave PAW DFT. rev-vdW-DF2 made the structures and vibrations, from starts that learned potentials proposed, and r²SCAN+rVV10, optB88-vdW and RPBE are single points on those structures. optB88-vdW is close kin to rev-vdW-DF2, so their agreement shows little, and RPBE has no dispersion, so it binds large fragments too weakly. A star marks what is adsorbed. Each fragment is alone in its cell on a clean face, where a film that grows is crowded and rough. Energies are electronic, with no zero-point energy unless they say so. Against 15 barriers of small molecules on Ru, Rh, Ir and NiAl, derived from measurements (three are those of functionals that match molecular beams, one of them RPBE), the mean absolute error was 0.41 eV (46% of the mean size) in rev-vdW-DF2, 0.50 (55%) in r²SCAN+rVV10, 0.35 (39%) in optB88-vdW and 0.16 (18%) in RPBE. On average rev-vdW-DF2 put the 7 from the gas 0.56 eV (77%) too low, the 5 splittings on the surface 0.29 eV (31%) too low and the 3 recombinations 0.28 eV (22%) too high. In rev-vdW-DF2, 29 differences between them of over 0.2 eV (0.87 on average) were 58% off, and 86% had the right sign. So rev-vdW-DF2 missed our pass mark (0.2 eV and 25%, with differences under 50% off and 85% right in sign). RPBE met it. Trends between faces are barely tested. No measured case had a halogen, a precursor or a large ligand, or was on Mo or a silicide. In all 26 whole reactions that were checked against tabulated enthalpies (of metal halides, carbonyls and RuO₄), all four methods put the way from the gaseous precursor to the film too far uphill, by a mean 1.6 to 1.9 eV a molecule (47% to 57% of the mean size). Their spread doesn't show this error, and how it's shared among the steps is unknown."], "members": [{"member": "D0₂₃-ZrAl₃(110)", "r²SCAN+rVV10": 0.8, "optB88-vdW": 0.89, "RPBE": 1.09}, {"member": "ZrSi₂(021)", "rev-vdW-DF2": 0.71, "r²SCAN+rVV10": 0.76, "optB88-vdW": 0.73}]}]}